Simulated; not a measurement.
{"formula": "SrCa3Sn2", "space_group": "Pmc2_1", "property": "orbital make-up of the electronic states", "method": {"name": "r²SCAN, with Löwdin's projections of the states", "program": "our DFT code", "known_error": "In our tests on 61 crystals, our DFT code and VASP agreed within 0.05 eV on a centre and 1 point on a share nine times in ten, but another choice of orbitals often changes a share by 10 to 60% of itself, and typically moves a centre by 0.1 eV, or by 0.3 for an early metal's d and 0.7 for a metal's p."}, "notes": ["Our DFT code projects the states on free atoms' orbitals, made orthogonal by Löwdin's method, and our own script averages over energy, so counts and shares are approximate.", "A shell's centre is the mean energy of the middle 80% of its filled states, over all its element's atoms, and its marks are the means around their 10% and 90% points. Its count includes its share of the bonds, so a formally empty shell has one too.", "Energies are from the valence-band top, and states are counted down to −17 eV. A shell may have gaps between its marks, so its centre is a mean and needn't be a level. Weight in a distant band can pull a mark far out, and the centre too.", "The shares of the highest filled and the lowest empty state are means over any states that are degenerate with them. Those within 0.3 eV can differ, since a flatter band nearby can outweigh that state.", "The rest of the states lies in shells that aren't named, such as most elements' outer s, or in no orbital, as between the atoms. Most metals' empty p shells aren't projected on, so their neighbours' counts and shares take in part of that weight.", "The empty d shells of Sr and Ca are projected on for the shares, and not for the counts.", "The d shells of Sr and Ca are wide enough to take in part of the neighbours' states, so their weight in the filled states can be too high.", "These states are calculated without spin–orbit coupling, which would split Sn 5p."], "structure": {"cell": {"a": 5.112, "b": 9.569, "c": 8.234}, "sites": [["Sr", "2a", 0, 0.0662, 0], ["Ca", "2a", 0, 0.3252, 0.3697], ["Ca", "2b", 0.5, 0.1828, 0.6722], ["Ca", "2b", 0.5, 0.4293, 0.0441], ["Sn", "2a", 0, 0.3606, 0.7614], ["Sn", "2b", 0.5, 0.144, 0.2793]], "relaxed_in": "r²SCAN", "starting_structure": "a calculated one from the Alexandria database"}, "values": {"filled_shells": {"Sn 5s": {"electrons_per_atom": 1.7, "centre_eV": -6.67, "lower_mark_eV": -7.0, "upper_mark_eV": -5.4}, "Sn 5p": {"electrons_per_atom": 4.5, "centre_eV": -1.17, "lower_mark_eV": -2.4, "upper_mark_eV": -0.5}}, "shares_within_0.3_eV_of_the_valence_band_top_percent": {"Sn 5p": 62, "Ca 3d": 27, "Sr 4d": 7, "the rest": 3}, "shares_within_0.3_eV_of_the_conduction_band_bottom_percent": {"Ca 3d": 46, "Sr 4d": 25, "Sn 5p": 6, "the rest": 23}, "shares_of_the_highest_filled_state_percent": {"Sn 5p": 60, "Ca 3d": 33, "Sr 4d": 4, "the rest": 2}, "shares_of_the_lowest_empty_state_percent": {"Ca 3d": 48, "Sr 4d": 28, "Sn 5p": 2, "the rest": 21}}, "ground_state": {"method": "r²SCAN", "program": "our DFT code", "energy_above_hull_meV_per_atom": 6, "magnetic_order": "none"}, "notes_on_the_results": {"notes": ["The remaining notes are on the crystal's structure and ground state.", "At its size, the gap in r²SCAN is typically 20 to 40% too narrow, by our tests, and can be under half the real one."]}, "run_times": {"this_property": ["Our DFT code, r²SCAN single point with density of states, 2 runs (12 atoms, 72 k-points, 462-point k-mesh for the density of states): 43 to 60 s each on 16 vCPUs (AMD EPYC).", "Of these, the runs added for the analysis of the shells (methods run: r²SCAN) used 11 vCPU-minutes.", "Of these, the runs added for the analysis of the band edges (methods run: r²SCAN) used 16 vCPU-minutes.", "A calculation may also rest on runs that weren't added for it."]}}